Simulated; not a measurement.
{"formula": "SmNi4Sn2", "space_group": "I4/mcm", "property": "relaxed structure and formation energy", "method": {"name": "r²SCAN", "program": "our DFT code", "known_error": "On compounds of trivalent lanthanides with 4f in the core in our tests, it missed measured volumes by 1.5% and five formation enthalpies by 0.1 eV per atom on average. Its competing phases and elements may have used any of our builds. Put on one zero, their energies agreed within 0.13 meV per atom in nine of ten, but about one magnetic run in fifty ended in another state."}, "notes": ["A learned potential took the relaxation's first steps, and DFT finished it. No distortion of lower symmetry was looked for, except any that an order of spins or orbitals brings, so the crystal may be unstable against one.", "The values with spin–orbit coupling rest on a further run, with no atom moved. All the others leave it out. The coupling's change in the states at the Fermi level is from a coarse mesh of k-points, which in our tests left it up to 0.06 per eV per atom off.", "The hull is built from a list of measured and predicted phases of these elements, in the same method. Most of those were relaxed by a learned potential and then loosely by DFT, which in a few left the potential's cell as it was.", "The states at the Fermi level are averaged over about 0.1 eV.", "Our list of phases has no other structure of this formula, so none was compared.", "Sm is calculated as trivalent, with its 4f electrons held in the core, so their moment and levels are left out. Its PAW file is pslibrary's, regenerated with an added f projector that was set by agreement with VASP.", "Holding 4f in the core leaves false steps in formation energy from one lanthanide to the next. The energy above the hull mostly cancels these steps. r²SCAN puts grey tin, the reference for Sn, about 0.1 eV per atom too far below white tin, the metal (against the real difference in Mehl et al., arXiv:2010.07168). So a metal's formation energy can be about 0.1 eV too high for each Sn atom, as our fit to measured intermetallics also finds, with a wide scatter. That changes its energy above the hull only where elemental Sn is a competing phase. A frozen 4f shell overstates the lanthanides' contraction.", "Its values with spin–orbit coupling are our DFT code's without it, plus the changes that VASP finds in r²SCAN, since our DFT code can't add it with our PAW files that hold 4f electrons in the core."], "values": {"formation_energy_eV_per_atom": -0.395, "energy_above_hull_meV_per_atom": 0, "band_gap_eV": 0.0, "states_at_fermi_level_per_eV_per_atom": 0.58, "unenhanced_sommerfeld_coefficient_mJ_per_K2_per_mol_of_atoms": 1.38, "density_g_per_cm3": 9.1, "volume_Å3_per_atom": 16.23, "magnetic_order_without_4f_moments": "none", "formation_energy_with_spin_orbit_eV_per_atom": -0.393, "band_gap_with_spin_orbit_eV": 0.0, "states_at_fermi_level_with_spin_orbit_per_eV_per_atom": 0.59, "dimensions_of_bonding": 3, "is_polar": false, "nearest_neighbours_Å": {"Ni–Ni": 2.48, "Ni–Sn": 2.53, "Sm–Ni": 3.02}, "neighbours": {"Sm": "8 Ni at 3.02 Å and 8 Sn at 3.47 Å", "Ni": "5 Ni at 2.48 to 2.95 Å, 4 Sn (1 at 2.53, 2 at 2.61 and 1 at 2.66 Å) and 2 Sm at 3.02 Å", "Sn": "8 Ni (2 at 2.53, 4 at 2.61 and 2 at 2.66 Å), 1 Sn at 3.46 Å and 4 Sm at 3.47 Å"}, "shortest_distances_of_other_pairs_Å": {"Sm–Sm": 3.94}, "lowest_mixture_of_other_formulas": [{"formula": "SmNi5Sn", "space_group": "P6_3/mmc", "share_of_atoms": 0.444, "formation_energy_eV_per_atom": -0.321, "structure_is_by_analogy": true}, {"formula": "SmNi2Sn2", "space_group": "P4/nmm", "share_of_atoms": 0.397, "formation_energy_eV_per_atom": -0.541, "structure_is_from": "the Materials Project"}, {"formula": "Ni3Sn2", "space_group": "Pnma", "share_of_atoms": 0.159, "formation_energy_eV_per_atom": -0.215, "structure_is_from": "the Materials Project"}], "energy_above_that_mixture_meV_per_atom": -3}, "structure": {"cell": {"a": 7.597, "c": 7.874}, "sites": [["Sm", "4a", 0, 0, 0.25], ["Ni", "16l", 0.1371, 0.6371, 0.1643], ["Sn", "8h", 0.3392, 0.8392, 0]], "relaxed_in": "r²SCAN", "before_relaxation": {"source": "a calculated one from the Open Quantum Materials Database", "space_group": "I4/mcm", "cell": {"a": 7.663, "c": 7.918}, "sites": [["Sm", "4a", 0, 0, 0.25], ["Ni", "16l", 0.14, 0.64, 0.1663], ["Sn", "8h", 0.3413, 0.8413, 0]]}}, "notes_on_the_results": {"notes": ["The formation energy is relative to rhombohedral Sm, ferromagnetic fcc Ni and grey Sn.", "The relaxed crystal is itself among the listed phases, one built by analogy with a form of CeNi₄Sn₂.", "No lower state came from starting with parallel or opposed spins."]}, "run_times": {"relaxation_and_ground_state": ["The learned potential PET-OMat, first guess at the structure, which DFT may not use (14 atoms): 10 s on 4 vCPUs (Intel Xeon).", "Our DFT code, r²SCAN single point, 11 runs (14 atoms): from 8 s (192 k-points, light settings) to 60 s (192 k-points, spin-polarised, light settings) on 4 vCPUs, summing to 4.7 min.", "Our DFT code, r²SCAN relaxation (14 atoms, 192 k-points, 6 steps): 20 s on 4 vCPUs (Intel Xeon 6975P-C).", "Our DFT code, r²SCAN single point with band energies (14 atoms, 192 k-points, bands at 94 k-points): 18 s on 4 vCPUs (AMD EPYC 9R45)."]}}